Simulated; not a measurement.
{"formula": "Y6GaSn2", "space_group": "P-62m", "property": "Bader charges", "method": {"name": "r²SCAN, with Bader's analysis of the density", "program": "our DFT code", "known_error": "In our tests on over 100 crystals, our DFT code's and VASP's mean charges of an element differed by 0.01 e in the median, and by about 0.3 e at most, in perchlorates, where our DFT code's match a calculation with all the electrons."}, "notes": ["Sites are numbered by element in the order of the structure's list, and are given only where an element's atoms differ by 0.05 e or more.", "A Bader charge is not an oxidation state: in a salt it's usually smaller, and in an alloy it also counts how the atoms share the space.", "Our own script averages the atoms' charges, and gives any maximum of the density on a bond between two like atoms of a non-metal or metalloid to those atoms.", "Electrons between the atoms, as in an electride, count as an atom's unless the density has a maximum there.", "The values leave out spin–orbit coupling.", "The remaining notes are on the crystal's structure and ground state.", "r²SCAN can give a metal moments that are too large, or that the real one lacks, and can choose the wrong order."], "values": {"mean_charges_e": {"Y": 1.28, "Ga": -2.79, "Sn": -2.44}, "charges_of_unlike_sites_e": {"Y1": 1.33, "Y2": 1.22}, "mean_basin_volumes_Å3": {"Y": 20.8, "Ga": 39.5, "Sn": 45.5}}, "structure": {"cell": {"a": 8.252, "c": 4.329}, "sites": [["Y", "3f", 0.4068, 0, 0], ["Y", "3g", 0.7542, 0, 0.5], ["Ga", "1a", 0, 0, 0], ["Sn", "2d", "1/3", "2/3", 0.5]], "relaxed_in": "r²SCAN", "starting_structure": "a calculated one from the Alexandria database"}, "ground_state": {"method": "r²SCAN", "program": "our DFT code", "energy_above_hull_meV_per_atom": 0, "magnetic_order": "ferromagnetic"}, "run_times": {"this_property": ["Our DFT code, r²SCAN single point with Bader charges (9 atoms, 432 k-points, spin-polarised): 2.1 min on 4 vCPUs (AMD EPYC)."]}}